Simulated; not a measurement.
{"material": "Tl on CdZnTe₂(001)", "family": "semiconductors under one contact", "design": {"semiconductor": "CdZnTe2", "face": "(001)", "contact": "Tl"}, "name": "Tl on CdZnTe₂(001)", "semiconductor": "CdZnTe2", "semiconductor_face": "(001)", "contact": "Tl", "contact_structure": "hcp", "contact_space_group": "P6_3/mmc", "spin": "none, so any magnetic order is left out", "terminating_element": null, "segregated_element": null, "method": "Periodic cells of alternating semiconductor and contact, each with two interfaces and its own orientation of the contact, which takes the strain. The learned potential PET-MAD chose each cell's endings and arrangement. Our DFT code then relaxed all but the semiconductor's middle in r²SCAN (PAW, 480 eV). A barrier joins r²SCAN's Fermi level to the bulk's HSE06 band edges through the electrostatic potential in that middle, with spin–orbit coupling in the valence edge. It and the interface energy are means of the cell's two interfaces. The interface energy is against the bulk semiconductor and the strained contact, whose strain energy is the learned potential's, at the chemical potentials given, which are in the middle of any range that is left free, and against the pure element for any added atoms. That with no reservoir has each cell at the potentials that favour it least, of those that the two crystals allow with the difference between the two mixed elements held as given. A relaxation has settled once its forces are under 0.12 eV/Å and the next step promises under 0.03 eV, or once they are under 0.35 eV/Å and two steps have gained under 0.03 eV.", "check_against_measurements": {"summary": "The calculated electron barriers were compared with 84 published values, for cleanly laid metals and a few silicides on 16 semiconductors, and their difference between two semiconductors under one contact was 0.42 eV off (root mean square), or 0.38 eV without two partly finished cases. Diamond, SiC, GaN and ZnO were then set aside, as their barriers had been 0.6 to 1.2 eV off in separate checks of changing the contact, and on the other eleven it was 0.30 eV off, against 0.58 eV for predicting none, with barriers that were 0.16 eV too low on average, and nearly 0.4 eV on ZnS, ZnTe and CdTe. The difference between two contacts on one III–V crystal was worse than predicting none, and so was that between two nitrides or other such compounds on Si or Ge. On Ge, counting a later comparison, six of the seven contacts that were calculated under 0.35 eV measure 0.49 to 0.60. The ordered alloys, InAs, GaSb, AlSb, AlP, BP, BAs, BeTe, CdSe, the polar faces of CdS, compound contacts on any of these but Si and Ge, hole barriers, interface energies and the effect of changing the face are unchecked.", "properties": {"electron barrier": {"bar": "missed, with an error in a change of 0.42 eV, against a bar of 0.40 and 1.50 for predicting no change, once two partly finished cases are counted", "least_change_taken_as_resolved": "0.45 eV"}}, "failed": {"a barrier's change between two contacts on one III–V crystal": "an error in a change of 0.22 eV, against a bar of 0.40 and 0.17 for predicting no change", "a barrier's change between two nitrides or other such compounds on Si or Ge": "an error in a change of 0.36 eV, against a bar of 0.40 and 0.26 for predicting no change"}}, "notes": ["every interface is clean and at 0 K; the search lets the outer 3 to 4 Å of each crystal mix, which for a reactive metal can take up most or all of the contact, as that may be only 11 Å thick", "the search is short and can miss the lowest arrangement, and the barriers have no image lowering or band bending", "the k-mesh is shifted to leave out the zone's centre, so states at a band's very edge aren't sampled; a negative barrier means that the Fermi level lies in the band, and its size is rough", "VASP supplied the band edges' small steps from the k-mesh to the true extrema, and the spin–orbit shift", "the two mixed elements' chemical potentials differ as the energies of formation of CdTe and ZnTe do, or as nearly as the contact allows", "CdZnTe₂ is an ordered crystal, which stands for the alloy with equal parts", "a parent compound's calculated gap is 0.2 to 0.4 eV too narrow, so this crystal's is probably narrower than the real alloy's"], "caution": "Some of these results are doubtful; see the notes after them.", "electron_barrier_eV": 0.78, "hole_barrier_eV": 0.7, "hse06_band_gap_eV": 1.48, "interface_energy_J_per_m2": 0.13, "interface_energy_with_no_reservoir_J_per_m2": 0.35, "values_are": "means over the cells", "cells_without_a_result": 0, "barrier_standard_error_eV": 0.08, "barrier_standard_error_is": "from the 0.14 eV by which such a contact's cells usually scatter", "chemical_potentials_against_the_elements_eV": {"Cd": -0.56, "Zn": -0.56, "Te": -0.56, "Tl": 0.0}, "cells": [{"contact_face": "(0001)", "contact_strains_percent": [3.2, -0.7], "area_angstrom2": 99.8, "formula": "Cd20Te45Tl46Zn20", "electron_barrier_eV": 0.81, "hole_barrier_eV": 0.67, "interface_energy_J_per_m2": 0.13, "k_mesh": [4, 2, 1], "largest_force_eV_per_angstrom": 0.082, "relaxation_settled": true, "thickest_mixed_layer_angstrom": 0.0, "contact_atoms": 46, "contact_atoms_over_3.6_angstrom_from_the_semiconductors": 36, "structure_from_the_learned_potential": {"lattice_angstrom": [[4.468, 4.468, 0.0], [-13.403, 8.936, 0.0], [3.556, -1.619, 41.963]], "species": ["Tl", "Tl", "Tl", "Tl", "Tl", "Tl", "Tl", "Tl", "Tl", "Tl", "Tl", "Tl", "Tl", "Tl", "Te", "Te", "Te", "Te", "Te", "Cd", "Cd", "Cd", "Cd", "Cd", "Te", "Te", "Te", "Te", "Te", "Zn", "Zn", "Zn", "Zn", "Zn", "Te", "Te", "Te", "Te", "Te", "Cd", "Cd", "Cd", "Cd", "Cd", "Te", "Te", "Te", "Te", "Te", "Zn", "Zn", "Zn", "Zn", "Zn", "Te", "Te", "Te", "Te", "Te", "Cd", "Cd", "Cd", "Cd", "Cd", "Te", "Te", "Te", "Te", "Te", "Zn", "Zn", "Zn", "Zn", "Zn", "Te", "Te", "Te", "Te", "Te", "Cd", "Cd", "Cd", "Cd", "Cd", "Te", "Te", "Te", "Te", "Te", "Zn", "Zn", "Zn", "Zn", "Zn", "Te", "Te", "Te", "Te", "Te", "Tl", "Tl", "Tl", "Tl", "Tl", "Tl", "Tl", "Tl", "Tl", "Tl", "Tl", "Tl", "Tl", "Tl", "Tl", "Tl", "Tl", "Tl", "Tl", "Tl", "Tl", "Tl", "Tl", "Tl", "Tl", "Tl", "Tl", "Tl", "Tl", "Tl", "Tl", "Tl"], "cartesian_positions_angstrom": [[-5.297, 5.893, -17.109], [-10.254, 10.956, -17.108], [-4.186, 9.432, -16.943], [-0.226, 0.988, -17.093], [-1.804, 7.014, -16.934], [0.956, 4.608, -16.684], [-6.609, 12.138, -16.608], [-7.497, 8.644, -16.608], [-2.526, 3.691, -16.573], [-0.034, 6.727, -14.016], [-8.959, 11.177, -14.048], [-4.424, 6.761, -14.047], [0.01, 2.215, -14.032], [-8.908, 6.648, -14.0], [-11.164, 8.932, -12.87], [-2.234, 4.476, -12.852], [2.225, 4.472, -12.869], [-6.674, 4.482, -12.838], [-6.706, 8.945, -12.851], [-2.233, 2.231, -11.039], [-11.171, 11.175, -11.042], [-6.706, 11.189, -11.032], [-2.236, 6.718, -11.021], [-6.691, 6.714, -11.02], [-8.938, 6.704, -9.306], [0.004, 6.699, -9.304], [-4.465, 6.704, -9.294], [-0.0, 2.232, -9.31], [-8.941, 11.169, -9.307], [-8.935, 8.936, -7.839], [-4.467, 4.463, -7.837], [-4.467, 8.94, -7.836], [0.0, -0.001, -7.841], [0.001, 4.464, -7.84], [-11.169, 8.936, -6.376], [-2.234, 8.936, -6.376], [-6.702, 8.936, -6.376], [2.234, 4.468, -6.376], [-2.234, 4.468, -6.376], [-6.702, 11.169, -4.653], [-2.234, 6.702, -4.653], [-6.702, 6.702, -4.653], [-11.169, 11.169, -4.653], [-2.234, 2.234, -4.653], [-8.936, 6.702, -2.929], [0.0, 6.702, -2.929], [-4.468, 6.702, -2.929], [-8.936, 11.169, -2.929], [0.0, 2.234, -2.929], [-8.936, 8.936, -1.464], [-4.468, 4.468, -1.464], [-4.468, 8.936, -1.464], [0.0, 0.0, -1.464], [0.0, 4.468, -1.464], [-11.169, 8.936, 0.0], [-2.234, 8.936, 0.0], [-6.702, 8.936, 0.0], [2.234, 4.468, 0.0], [-2.234, 4.468, 0.0], [-6.702, 11.169, 1.724], [-2.234, 6.702, 1.724], [-6.702, 6.702, 1.724], [-11.169, 11.169, 1.724], [-2.234, 2.234, 1.724], [-8.936, 6.702, 3.447], [0.0, 6.702, 3.447], [-4.468, 6.702, 3.447], [-8.936, 11.169, 3.447], [0.0, 2.234, 3.447], [-8.936, 8.936, 4.912], [-4.468, 4.468, 4.912], [-4.468, 8.936, 4.912], [0.0, 0.0, 4.912], [0.0, 4.468, 4.912], [-11.169, 8.936, 6.376], [-2.234, 8.936, 6.376], [-6.702, 8.936, 6.376], [2.234, 4.468, 6.376], [-2.234, 4.468, 6.376], [-6.699, 11.17, 8.098], [-2.221, 6.702, 8.099], [-6.683, 6.702, 8.096], [-11.171, 11.17, 8.1], [-2.224, 2.234, 8.1], [-8.936, 11.163, 9.821], [0.008, 6.686, 9.83], [0.001, 2.224, 9.836], [-8.924, 6.696, 9.811], [-4.457, 6.686, 9.826], [-8.913, 8.924, 11.272], [-8.923, 13.387, 11.295], [-4.434, 4.448, 11.29], [0.003, 4.456, 11.301], [-4.451, 8.933, 11.264], [2.242, 4.443, 12.864], [-6.68, 8.954, 12.827], [-2.22, 8.911, 12.842], [-2.23, 4.47, 12.877], [-11.153, 8.929, 12.853], [-0.016, 2.219, 14.042], [-8.818, 6.738, 14.055], [0.067, 6.67, 14.092], [-8.845, 11.12, 14.044], [-4.518, 6.711, 14.005], [-0.185, 5.565, 17.206], [-2.471, 8.343, 16.505], [-5.327, 10.44, 17.099], [-1.212, 2.188, 17.131], [-8.611, 9.494, 17.024], [-7.382, 13.28, 16.545], [-3.401, 4.734, 16.675], [2.401, 3.446, 16.54], [-6.159, 7.147, 16.957], [-3.963, 6.835, 19.49], [-0.59, 7.874, 19.528], [-6.615, 9.137, 19.858], [-3.067, 10.217, 19.634], [-8.984, 11.812, 19.43], [-10.087, 8.165, 19.694], [1.934, 5.195, 19.776], [1.051, 1.845, 19.536], [-1.674, 4.191, 19.844], [-2.712, 8.163, 22.341], [-3.772, 4.811, 22.308], [-4.998, 10.662, 22.347], [-6.104, 7.122, 22.408], [-7.694, 13.141, 22.29], [-8.735, 9.838, 22.25], [-1.018, 2.157, 22.393], [2.287, 3.204, 22.405], [-0.161, 5.83, 22.251]]}, "structure_relaxed_in_r2scan": {"lattice_angstrom": [[4.468, 4.468, 0.0], [-13.403, 8.936, 0.0], [3.577, -1.568, 41.792]], "species": ["Tl", "Tl", "Tl", "Tl", "Tl", "Tl", "Tl", "Tl", "Tl", "Tl", "Tl", "Tl", "Tl", "Tl", "Te", "Te", "Te", "Te", "Te", "Cd", "Cd", "Cd", "Cd", "Cd", "Te", "Te", "Te", "Te", "Te", "Zn", "Zn", "Zn", "Zn", "Zn", "Te", "Te", "Te", "Te", "Te", "Cd", "Cd", "Cd", "Cd", "Cd", "Te", "Te", "Te", "Te", "Te", "Zn", "Zn", "Zn", "Zn", "Zn", "Te", "Te", "Te", "Te", "Te", "Cd", "Cd", "Cd", "Cd", "Cd", "Te", "Te", "Te", "Te", "Te", "Zn", "Zn", "Zn", "Zn", "Zn", "Te", "Te", "Te", "Te", "Te", "Cd", "Cd", "Cd", "Cd", "Cd", "Te", "Te", "Te", "Te", "Te", "Zn", "Zn", "Zn", "Zn", "Zn", "Te", "Te", "Te", "Te", "Te", "Tl", "Tl", "Tl", "Tl", "Tl", "Tl", "Tl", "Tl", "Tl", "Tl", "Tl", "Tl", "Tl", "Tl", "Tl", "Tl", "Tl", "Tl", "Tl", "Tl", "Tl", "Tl", "Tl", "Tl", "Tl", "Tl", "Tl", "Tl", "Tl", "Tl", "Tl", "Tl"], "cartesian_positions_angstrom": [[-5.328, 5.837, -17.104], [-10.244, 10.89, -17.072], [-4.15, 9.45, -16.937], [-0.273, 0.998, -17.099], [-1.796, 6.972, -16.882], [0.972, 4.582, -16.746], [-6.655, 12.142, -16.599], [-7.444, 8.628, -16.639], [-2.579, 3.741, -16.552], [-0.015, 6.707, -13.99], [-8.934, 11.181, -14.016], [-4.41, 6.778, -14.056], [0.018, 2.251, -14.021], [-8.91, 6.683, -13.979], [-11.158, 8.945, -12.846], [-2.236, 4.481, -12.851], [2.247, 4.476, -12.856], [-6.66, 4.486, -12.831], [-6.688, 8.941, -12.854], [-2.239, 2.237, -11.044], [-11.174, 11.182, -11.039], [-6.708, 11.184, -11.04], [-2.24, 6.722, -11.031], [-6.694, 6.714, -11.028], [-8.938, 6.704, -9.308], [0.0, 6.701, -9.305], [-4.466, 6.704, -9.296], [-0.004, 2.236, -9.308], [-8.939, 11.171, -9.306], [-8.936, 8.936, -7.845], [-4.468, 4.464, -7.843], [-4.467, 8.941, -7.842], [0.0, 0.002, -7.846], [-0.0, 4.467, -7.844], [-11.169, 8.936, -6.376], [-2.234, 8.936, -6.376], [-6.702, 8.936, -6.376], [2.234, 4.468, -6.376], [-2.234, 4.468, -6.376], [-6.702, 11.169, -4.653], [-2.234, 6.702, -4.653], [-6.702, 6.702, -4.653], [-11.169, 11.169, -4.653], [-2.234, 2.234, -4.653], [-8.936, 6.702, -2.929], [0.0, 6.702, -2.929], [-4.468, 6.702, -2.929], [-8.936, 11.169, -2.929], [0.0, 2.234, -2.929], [-8.936, 8.936, -1.464], [-4.468, 4.468, -1.464], [-4.468, 8.936, -1.464], [0.0, 0.0, -1.464], [0.0, 4.468, -1.464], [-11.169, 8.936, 0.0], [-2.234, 8.936, 0.0], [-6.702, 8.936, 0.0], [2.234, 4.468, 0.0], [-2.234, 4.468, 0.0], [-6.702, 11.169, 1.724], [-2.234, 6.702, 1.724], [-6.702, 6.702, 1.724], [-11.169, 11.169, 1.724], [-2.234, 2.234, 1.724], [-8.936, 6.702, 3.447], [0.0, 6.702, 3.447], [-4.468, 6.702, 3.447], [-8.936, 11.169, 3.447], [0.0, 2.234, 3.447], [-8.936, 8.936, 4.912], [-4.468, 4.468, 4.912], [-4.468, 8.936, 4.912], [0.0, 0.0, 4.912], [0.0, 4.468, 4.912], [-11.169, 8.936, 6.376], [-2.234, 8.936, 6.376], [-6.702, 8.936, 6.376], [2.234, 4.468, 6.376], [-2.234, 4.468, 6.376], [-6.702, 11.17, 8.107], [-2.226, 6.702, 8.108], [-6.69, 6.702, 8.104], [-11.172, 11.17, 8.108], [-2.228, 2.234, 8.109], [-8.936, 11.166, 9.83], [0.007, 6.69, 9.836], [0.001, 2.222, 9.84], [-8.928, 6.695, 9.82], [-4.46, 6.688, 9.831], [-8.91, 8.924, 11.294], [-8.93, 13.39, 11.321], [-4.441, 4.451, 11.312], [0.004, 4.457, 11.313], [-4.462, 8.932, 11.293], [2.237, 4.461, 12.889], [-6.685, 8.96, 12.846], [-2.229, 8.925, 12.876], [-2.226, 4.471, 12.877], [-11.154, 8.927, 12.872], [-0.02, 2.232, 14.05], [-8.842, 6.736, 14.094], [0.041, 6.68, 14.099], [-8.885, 11.131, 14.031], [-4.508, 6.706, 14.004], [-0.248, 5.544, 17.32], [-2.492, 8.328, 16.501], [-5.358, 10.455, 17.259], [-1.252, 2.157, 17.221], [-8.658, 9.502, 17.079], [-7.406, 13.24, 16.488], [-3.443, 4.656, 16.677], [2.348, 3.453, 16.547], [-6.207, 7.148, 17.005], [-3.906, 6.89, 19.425], [-0.496, 7.887, 19.526], [-6.557, 9.161, 19.877], [-3.025, 10.248, 19.649], [-8.893, 11.845, 19.39], [-10.016, 8.24, 19.701], [1.957, 5.238, 19.797], [1.1, 1.906, 19.49], [-1.622, 4.233, 19.852], [-2.711, 8.134, 22.205], [-3.775, 4.844, 22.194], [-5.051, 10.675, 22.306], [-6.133, 7.091, 22.337], [-7.738, 13.172, 22.14], [-8.696, 9.812, 22.192], [-1.087, 2.144, 22.337], [2.287, 3.143, 22.3], [-0.189, 5.788, 22.258]]}}, {"contact_face": "(0001)", "contact_strains_percent": [6.0, -5.0], "area_angstrom2": 119.8, "formula": "Cd24Te54Tl56Zn24", "electron_barrier_eV": 0.84, "hole_barrier_eV": 0.64, "interface_energy_J_per_m2": 0.13, "k_mesh": [4, 2, 1], "largest_force_eV_per_angstrom": 0.035, "relaxation_settled": true, "thickest_mixed_layer_angstrom": 0.0, "contact_atoms": 56, "contact_atoms_over_3.6_angstrom_from_the_semiconductors": 44, "structure_from_the_learned_potential": {"lattice_angstrom": [[8.936, 0.0, 0.0], [0.0, 13.403, 0.0], [3.141, -0.329, 42.181]], "species": ["Tl", "Tl", "Tl", "Tl", "Tl", "Tl", "Tl", "Tl", "Tl", "Tl", "Tl", "Tl", "Tl", "Tl", "Tl", "Tl", "Tl", "Te", "Te", "Te", "Te", "Te", "Te", "Cd", "Cd", "Cd", "Cd", "Cd", "Cd", "Te", "Te", "Te", "Te", "Te", "Te", "Zn", "Zn", "Zn", "Zn", "Zn", "Zn", "Te", "Te", "Te", "Te", "Te", "Te", "Cd", "Cd", "Cd", "Cd", "Cd", "Cd", "Te", "Te", "Te", "Te", "Te", "Te", "Zn", "Zn", "Zn", "Zn", "Zn", "Zn", "Te", "Te", "Te", "Te", "Te", "Te", "Cd", "Cd", "Cd", "Cd", "Cd", "Cd", "Te", "Te", "Te", "Te", "Te", "Te", "Zn", "Zn", "Zn", "Zn", "Zn", "Zn", "Te", "Te", "Te", "Te", "Te", "Te", "Cd", "Cd", "Cd", "Cd", "Cd", "Cd", "Te", "Te", "Te", "Te", "Te", "Te", "Zn", "Zn", "Zn", "Zn", "Zn", "Zn", "Te", "Te", "Te", "Te", "Te", "Te", "Tl", "Tl", "Tl", "Tl", "Tl", "Tl", "Tl", "Tl", "Tl", "Tl", "Tl", "Tl", "Tl", "Tl", "Tl", "Tl", "Tl", "Tl", "Tl", "Tl", "Tl", "Tl", "Tl", "Tl", "Tl", "Tl", "Tl", "Tl", "Tl", "Tl", "Tl", "Tl", "Tl", "Tl", "Tl", "Tl", "Tl", "Tl", "Tl"], "cartesian_positions_angstrom": [[4.814, 9.562, -16.997], [0.857, 4.738, -16.762], [6.573, 3.746, -16.594], [2.479, 12.284, -16.698], [7.22, 7.268, -16.943], [5.825, 13.32, -16.559], [1.713, 8.544, -16.552], [8.869, 0.974, -17.109], [3.14, 2.303, -17.101], [7.997, 10.7, -17.149], [3.95, 5.795, -17.158], [0.029, 2.249, -14.042], [4.488, 11.111, -13.998], [4.499, 6.781, -14.069], [0.016, 11.233, -14.05], [8.919, 6.68, -14.005], [4.463, 2.244, -14.039], [2.252, 13.407, -12.86], [6.705, 13.41, -12.854], [2.253, 4.477, -12.874], [2.223, 8.94, -12.845], [6.694, 4.474, -12.858], [6.731, 8.941, -12.844], [2.233, 2.254, -11.04], [2.241, 6.69, -11.036], [2.234, 11.191, -11.028], [6.706, 2.245, -11.034], [6.707, 11.174, -11.026], [6.696, 6.716, -11.023], [4.467, 2.233, -9.311], [4.465, 6.7, -9.3], [4.468, 11.17, -9.306], [8.938, 11.17, -9.301], [0.002, 2.234, -9.308], [8.939, 6.698, -9.308], [0.001, 0.001, -7.838], [8.936, 4.467, -7.839], [8.937, 8.931, -7.84], [4.469, 13.404, -7.84], [4.469, 4.462, -7.838], [4.468, 8.936, -7.838], [6.702, 0.0, -6.376], [6.702, 4.468, -6.376], [6.702, 8.936, -6.376], [2.234, 13.403, -6.376], [2.234, 4.468, -6.376], [2.234, 8.936, -6.376], [6.702, 11.169, -4.653], [6.702, 2.234, -4.653], [6.702, 6.702, -4.653], [2.234, 11.169, -4.653], [2.234, 2.234, -4.653], [2.234, 6.702, -4.653], [0.0, 11.169, -2.929], [8.936, 2.234, -2.929], [0.0, 6.702, -2.929], [4.468, 11.169, -2.929], [4.468, 2.234, -2.929], [4.468, 6.702, -2.929], [0.0, 0.0, -1.464], [8.936, 4.468, -1.464], [8.936, 8.936, -1.464], [4.468, 13.403, -1.464], [4.468, 4.468, -1.464], [4.468, 8.936, -1.464], [6.702, 0.0, 0.0], [6.702, 4.468, 0.0], [6.702, 8.936, 0.0], [2.234, 13.403, 0.0], [2.234, 4.468, 0.0], [2.234, 8.936, 0.0], [6.702, 11.169, 1.724], [6.702, 2.234, 1.724], [6.702, 6.702, 1.724], [2.234, 11.169, 1.724], [2.234, 2.234, 1.724], [2.234, 6.702, 1.724], [0.0, 11.169, 3.447], [8.936, 2.234, 3.447], [0.0, 6.702, 3.447], [4.468, 11.169, 3.447], [4.468, 2.234, 3.447], [4.468, 6.702, 3.447], [0.0, 0.0, 4.912], [8.936, 4.468, 4.912], [8.936, 8.936, 4.912], [4.468, 13.403, 4.912], [4.468, 4.468, 4.912], [4.468, 8.936, 4.912], [6.702, 0.0, 6.376], [6.702, 4.468, 6.376], [6.702, 8.936, 6.376], [2.234, 13.403, 6.376], [2.234, 4.468, 6.376], [2.234, 8.936, 6.376], [6.71, 11.17, 8.099], [6.709, 2.234, 8.099], [6.711, 6.702, 8.097], [2.242, 11.17, 8.099], [2.244, 2.234, 8.099], [2.241, 6.702, 8.097], [4.474, 11.163, 9.826], [8.942, 6.691, 9.824], [8.942, 2.223, 9.827], [4.474, 2.224, 9.828], [4.474, 6.695, 9.822], [8.941, 11.166, 9.828], [4.484, 13.392, 11.292], [8.947, 13.396, 11.293], [0.004, 8.929, 11.28], [4.491, 8.925, 11.281], [4.469, 4.463, 11.28], [0.024, 4.454, 11.283], [2.244, 13.386, 12.863], [6.714, 8.927, 12.852], [6.707, 4.454, 12.849], [6.712, 13.41, 12.863], [2.245, 4.473, 12.855], [2.242, 8.935, 12.848], [-0.003, 11.169, 14.054], [4.448, 2.235, 14.021], [0.066, 2.24, 14.05], [4.498, 6.708, 14.058], [8.939, 6.685, 13.991], [4.524, 11.146, 14.022], [6.657, 4.077, 16.515], [1.797, 8.825, 16.508], [2.529, 12.682, 16.608], [5.893, 13.591, 16.601], [0.995, 5.016, 16.806], [7.383, 7.786, 16.842], [8.978, 1.437, 17.218], [4.136, 6.335, 17.261], [4.891, 9.96, 17.105], [3.391, 2.754, 17.134], [8.203, 11.237, 17.243], [6.899, 5.789, 19.565], [3.589, 4.59, 19.949], [0.348, 3.362, 19.813], [7.67, 9.435, 19.884], [4.396, 8.236, 19.937], [1.148, 7.006, 19.507], [8.465, 13.124, 19.977], [5.228, 11.891, 19.69], [2.006, 10.68, 19.479], [6.045, 2.134, 19.464], [2.813, 0.888, 19.758], [0.699, 5.207, 22.456], [6.302, 3.899, 22.235], [3.087, 2.729, 22.565], [1.437, 8.794, 22.24], [7.11, 7.528, 22.447], [3.908, 6.46, 22.717], [2.232, 12.398, 22.349], [7.966, 11.322, 22.662], [4.774, 10.129, 22.637], [8.828, 1.6, 22.724], [5.543, 13.711, 22.339]]}, "structure_relaxed_in_r2scan": {"lattice_angstrom": [[8.936, 0.0, 0.0], [0.0, 13.403, 0.0], [3.281, -0.42, 42.203]], "species": ["Tl", "Tl", "Tl", "Tl", "Tl", "Tl", "Tl", "Tl", "Tl", "Tl", "Tl", "Tl", "Tl", "Tl", "Tl", "Tl", "Tl", "Te", "Te", "Te", "Te", "Te", "Te", "Cd", "Cd", "Cd", "Cd", "Cd", "Cd", "Te", "Te", "Te", "Te", "Te", "Te", "Zn", "Zn", "Zn", "Zn", "Zn", "Zn", "Te", "Te", "Te", "Te", "Te", "Te", "Cd", "Cd", "Cd", "Cd", "Cd", "Cd", "Te", "Te", "Te", "Te", "Te", "Te", "Zn", "Zn", "Zn", "Zn", "Zn", "Zn", "Te", "Te", "Te", "Te", "Te", "Te", "Cd", "Cd", "Cd", "Cd", "Cd", "Cd", "Te", "Te", "Te", "Te", "Te", "Te", "Zn", "Zn", "Zn", "Zn", "Zn", "Zn", "Te", "Te", "Te", "Te", "Te", "Te", "Cd", "Cd", "Cd", "Cd", "Cd", "Cd", "Te", "Te", "Te", "Te", "Te", "Te", "Zn", "Zn", "Zn", "Zn", "Zn", "Zn", "Te", "Te", "Te", "Te", "Te", "Te", "Tl", "Tl", "Tl", "Tl", "Tl", "Tl", "Tl", "Tl", "Tl", "Tl", "Tl", "Tl", "Tl", "Tl", "Tl", "Tl", "Tl", "Tl", "Tl", "Tl", "Tl", "Tl", "Tl", "Tl", "Tl", "Tl", "Tl", "Tl", "Tl", "Tl", "Tl", "Tl", "Tl", "Tl", "Tl", "Tl", "Tl", "Tl", "Tl"], "cartesian_positions_angstrom": [[4.747, 9.468, -17.074], [0.737, 4.627, -16.91], [6.523, 3.695, -16.593], [2.443, 12.202, -16.742], [7.204, 7.226, -16.972], [5.732, 13.276, -16.621], [1.668, 8.518, -16.538], [8.79, 0.886, -17.157], [3.126, 2.258, -17.142], [7.932, 10.678, -17.174], [3.839, 5.741, -17.148], [0.063, 2.333, -14.078], [4.513, 11.136, -14.025], [4.55, 6.882, -14.1], [0.06, 11.287, -14.085], [8.959, 6.624, -14.043], [4.485, 2.228, -14.049], [2.274, 13.411, -12.82], [6.742, 13.419, -12.843], [2.306, 4.491, -12.839], [2.236, 8.944, -12.831], [6.701, 4.476, -12.83], [6.791, 8.952, -12.824], [2.234, 2.261, -11.031], [2.242, 6.706, -11.028], [2.244, 11.183, -11.021], [6.714, 2.241, -11.029], [6.71, 11.186, -11.03], [6.708, 6.724, -11.025], [4.474, 2.237, -9.306], [4.475, 6.706, -9.301], [4.479, 11.172, -9.299], [8.943, 11.174, -9.3], [0.007, 2.238, -9.299], [8.944, 6.703, -9.3], [0.001, 0.001, -7.839], [8.936, 4.471, -7.838], [8.936, 8.937, -7.84], [4.468, 13.408, -7.841], [4.469, 4.468, -7.841], [4.469, 8.937, -7.838], [6.702, 0.0, -6.376], [6.702, 4.468, -6.376], [6.702, 8.936, -6.376], [2.234, 13.403, -6.376], [2.234, 4.468, -6.376], [2.234, 8.936, -6.376], [6.702, 11.169, -4.653], [6.702, 2.234, -4.653], [6.702, 6.702, -4.653], [2.234, 11.169, -4.653], [2.234, 2.234, -4.653], [2.234, 6.702, -4.653], [0.0, 11.169, -2.929], [8.936, 2.234, -2.929], [0.0, 6.702, -2.929], [4.468, 11.169, -2.929], [4.468, 2.234, -2.929], [4.468, 6.702, -2.929], [0.0, 0.0, -1.464], [8.936, 4.468, -1.464], [8.936, 8.936, -1.464], [4.468, 13.403, -1.464], [4.468, 4.468, -1.464], [4.468, 8.936, -1.464], [6.702, 0.0, 0.0], [6.702, 4.468, 0.0], [6.702, 8.936, 0.0], [2.234, 13.403, 0.0], [2.234, 4.468, 0.0], [2.234, 8.936, 0.0], [6.702, 11.169, 1.724], [6.702, 2.234, 1.724], [6.702, 6.702, 1.724], [2.234, 11.169, 1.724], [2.234, 2.234, 1.724], [2.234, 6.702, 1.724], [0.0, 11.169, 3.447], [8.936, 2.234, 3.447], [0.0, 6.702, 3.447], [4.468, 11.169, 3.447], [4.468, 2.234, 3.447], [4.468, 6.702, 3.447], [0.0, 0.0, 4.912], [8.936, 4.468, 4.912], [8.936, 8.936, 4.912], [4.468, 13.403, 4.912], [4.468, 4.468, 4.912], [4.468, 8.936, 4.912], [6.702, 0.0, 6.376], [6.702, 4.468, 6.376], [6.702, 8.936, 6.376], [2.234, 13.403, 6.376], [2.234, 4.468, 6.376], [2.234, 8.936, 6.376], [6.709, 11.17, 8.099], [6.706, 2.235, 8.1], [6.706, 6.703, 8.097], [2.239, 11.171, 8.099], [2.239, 2.234, 8.099], [2.24, 6.703, 8.098], [4.475, 11.18, 9.816], [8.941, 6.706, 9.811], [8.941, 2.241, 9.819], [4.472, 2.234, 9.817], [4.474, 6.71, 9.815], [8.941, 11.177, 9.818], [4.484, 13.408, 11.296], [8.936, 13.41, 11.286], [0.006, 8.939, 11.281], [4.484, 8.945, 11.278], [4.46, 4.472, 11.275], [0.022, 4.476, 11.283], [2.236, 13.409, 12.842], [6.715, 8.96, 12.828], [6.698, 4.473, 12.833], [6.716, 13.443, 12.851], [2.248, 4.513, 12.834], [2.243, 8.954, 12.837], [-0.031, 11.2, 14.114], [4.393, 2.261, 14.068], [0.066, 2.285, 14.092], [4.521, 6.749, 14.112], [8.898, 6.715, 14.038], [4.49, 11.186, 14.052], [6.506, 4.107, 16.464], [1.667, 8.87, 16.427], [2.46, 12.706, 16.675], [5.751, 13.629, 16.572], [0.804, 5.022, 16.869], [7.371, 7.84, 16.996], [8.854, 1.476, 17.286], [3.994, 6.428, 17.351], [4.788, 9.942, 17.136], [3.295, 2.873, 17.239], [8.1, 11.339, 17.357], [6.877, 5.738, 19.502], [3.67, 4.59, 20.043], [0.382, 3.373, 19.863], [7.719, 9.393, 19.962], [4.425, 8.271, 20.023], [1.185, 6.996, 19.479], [8.516, 13.143, 20.071], [5.268, 11.894, 19.658], [1.978, 10.619, 19.387], [6.045, 2.094, 19.399], [2.824, 0.833, 19.732], [0.774, 5.166, 22.478], [6.392, 3.815, 22.209], [3.139, 2.632, 22.553], [1.52, 8.731, 22.234], [7.148, 7.411, 22.446], [4.014, 6.43, 22.819], [2.286, 12.289, 22.3], [8.046, 11.28, 22.729], [4.881, 10.081, 22.663], [8.951, 1.547, 22.79], [5.615, 13.644, 22.328]]}}, {"contact_face": "(10-10)", "contact_strains_percent": [6.0, -4.4], "area_angstrom2": 99.8, "formula": "Cd20Te45Tl40Zn20", "electron_barrier_eV": 0.7, "hole_barrier_eV": 0.78, "interface_energy_J_per_m2": 0.13, "k_mesh": [4, 2, 1], "largest_force_eV_per_angstrom": 0.069, "relaxation_settled": true, "thickest_mixed_layer_angstrom": 0.0, "contact_atoms": 40, "contact_atoms_over_3.6_angstrom_from_the_semiconductors": 26, "structure_from_the_learned_potential": {"lattice_angstrom": [[4.468, 4.468, 0.0], [-13.403, 8.936, 0.0], [2.101, -3.649, 39.88]], "species": ["Tl", "Tl", "Tl", "Tl", "Tl", "Tl", "Tl", "Tl", "Tl", "Tl", "Tl", "Tl", "Tl", "Tl", "Tl", "Te", "Te", "Te", "Te", "Te", "Cd", "Cd", "Cd", "Cd", "Cd", "Te", "Te", "Te", "Te", "Te", "Zn", "Zn", "Zn", "Zn", "Zn", "Te", "Te", "Te", "Te", "Te", "Cd", "Cd", "Cd", "Cd", "Cd", "Te", "Te", "Te", "Te", "Te", "Zn", "Zn", "Zn", "Zn", "Zn", "Te", "Te", "Te", "Te", "Te", "Cd", "Cd", "Cd", "Cd", "Cd", "Te", "Te", "Te", "Te", "Te", "Zn", "Zn", "Zn", "Zn", "Zn", "Te", "Te", "Te", "Te", "Te", "Cd", "Cd", "Cd", "Cd", "Cd", "Te", "Te", "Te", "Te", "Te", "Zn", "Zn", "Zn", "Zn", "Zn", "Te", "Te", "Te", "Te", "Te", "Tl", "Tl", "Tl", "Tl", "Tl", "Tl", "Tl", "Tl", "Tl", "Tl", "Tl", "Tl", "Tl", "Tl", "Tl", "Tl", "Tl", "Tl", "Tl", "Tl", "Tl", "Tl", "Tl", "Tl", "Tl"], "cartesian_positions_angstrom": [[-6.909, 10.918, -17.484], [3.205, 2.964, -17.302], [-6.247, 6.384, -17.446], [-3.19, 5.004, -17.196], [-0.005, 4.038, -17.312], [2.23, 6.196, -16.58], [-8.745, 8.418, -16.919], [-1.337, 7.598, -16.855], [-12.044, 9.408, -16.294], [-4.459, 8.982, -16.681], [-8.923, 11.054, -14.118], [-8.951, 6.71, -14.038], [0.016, 2.507, -13.996], [-4.481, 6.598, -14.121], [-0.005, 6.654, -13.965], [-11.198, 8.932, -12.852], [-6.682, 8.919, -12.874], [2.33, 4.49, -12.858], [-2.26, 8.932, -12.878], [-2.277, 4.48, -12.802], [-6.705, 11.138, -11.045], [-11.153, 11.184, -11.048], [-6.703, 6.693, -11.046], [-2.231, 2.221, -11.003], [-2.248, 6.749, -11.013], [-8.932, 11.165, -9.306], [-8.938, 6.702, -9.312], [0.018, 2.235, -9.305], [-4.483, 6.704, -9.297], [-0.008, 6.701, -9.297], [-8.935, 8.931, -7.842], [-4.466, 4.469, -7.836], [-4.469, 8.941, -7.84], [0.003, -0.003, -7.841], [-0.0, 4.464, -7.836], [-11.169, 8.936, -6.376], [-2.234, 8.936, -6.376], [-6.702, 8.936, -6.376], [2.234, 4.468, -6.376], [-2.234, 4.468, -6.376], [-6.702, 11.169, -4.653], [-2.234, 6.702, -4.653], [-6.702, 6.702, -4.653], [-11.169, 11.169, -4.653], [-2.234, 2.234, -4.653], [-8.936, 6.702, -2.929], [0.0, 6.702, -2.929], [-4.468, 6.702, -2.929], [-8.936, 11.169, -2.929], [0.0, 2.234, -2.929], [-8.936, 8.936, -1.464], [-4.468, 4.468, -1.464], [-4.468, 8.936, -1.464], [0.0, 0.0, -1.464], [0.0, 4.468, -1.464], [-11.169, 8.936, 0.0], [-2.234, 8.936, 0.0], [-6.702, 8.936, 0.0], [2.234, 4.468, 0.0], [-2.234, 4.468, 0.0], [-6.702, 11.169, 1.724], [-2.234, 6.702, 1.724], [-6.702, 6.702, 1.724], [-11.169, 11.169, 1.724], [-2.234, 2.234, 1.724], [-8.936, 6.702, 3.447], [0.0, 6.702, 3.447], [-4.468, 6.702, 3.447], [-8.936, 11.169, 3.447], [0.0, 2.234, 3.447], [-8.936, 8.936, 4.912], [-4.468, 4.468, 4.912], [-4.468, 8.936, 4.912], [0.0, 0.0, 4.912], [0.0, 4.468, 4.912], [-11.169, 8.936, 6.376], [-2.234, 8.936, 6.376], [-6.702, 8.936, 6.376], [2.234, 4.468, 6.376], [-2.234, 4.468, 6.376], [-6.692, 11.169, 8.095], [-2.231, 6.701, 8.093], [-6.698, 6.702, 8.098], [-11.155, 11.17, 8.096], [-2.228, 2.234, 8.097], [-4.463, 6.692, 9.825], [-8.932, 6.689, 9.83], [-0.0, 6.694, 9.822], [-8.925, 11.165, 9.827], [0.008, 2.226, 9.82], [-4.45, 8.92, 11.289], [-4.477, 4.458, 11.283], [-8.93, 8.928, 11.279], [0.008, 4.46, 11.273], [4.481, 4.466, 11.284], [-2.223, 8.944, 12.869], [-6.709, 8.876, 12.84], [-2.24, 4.427, 12.84], [-11.154, 8.943, 12.847], [2.25, 4.464, 12.842], [-4.372, 6.692, 14.053], [-9.046, 6.622, 14.056], [-0.053, 6.651, 14.026], [-8.865, 11.2, 14.093], [0.027, 2.29, 14.054], [-11.167, 9.53, 16.463], [2.675, 4.906, 16.476], [-7.386, 8.6, 16.363], [-0.869, 6.415, 17.271], [-4.131, 7.545, 17.308], [-6.404, 5.255, 16.659], [-2.906, 4.044, 16.618], [-5.321, 10.914, 17.4], [-8.652, 11.503, 17.575], [0.193, 3.097, 17.454], [-9.593, 8.956, 19.555], [-6.354, 7.944, 19.6], [-13.086, 9.598, 19.671], [1.462, 6.084, 19.52], [-2.27, 7.198, 20.14], [-10.96, 11.949, 20.202], [-7.138, 11.024, 20.567], [-1.149, 4.105, 20.263], [-4.513, 4.938, 19.705], [-3.869, 10.036, 20.182]]}, "structure_relaxed_in_r2scan": {"lattice_angstrom": [[4.468, 4.468, 0.0], [-13.403, 8.936, 0.0], [2.108, -3.727, 39.919]], "species": ["Tl", "Tl", "Tl", "Tl", "Tl", "Tl", "Tl", "Tl", "Tl", "Tl", "Tl", "Tl", "Tl", "Tl", "Tl", "Te", "Te", "Te", "Te", "Te", "Cd", "Cd", "Cd", "Cd", "Cd", "Te", "Te", "Te", "Te", "Te", "Zn", "Zn", "Zn", "Zn", "Zn", "Te", "Te", "Te", "Te", "Te", "Cd", "Cd", "Cd", "Cd", "Cd", "Te", "Te", "Te", "Te", "Te", "Zn", "Zn", "Zn", "Zn", "Zn", "Te", "Te", "Te", "Te", "Te", "Cd", "Cd", "Cd", "Cd", "Cd", "Te", "Te", "Te", "Te", "Te", "Zn", "Zn", "Zn", "Zn", "Zn", "Te", "Te", "Te", "Te", "Te", "Cd", "Cd", "Cd", "Cd", "Cd", "Te", "Te", "Te", "Te", "Te", "Zn", "Zn", "Zn", "Zn", "Zn", "Te", "Te", "Te", "Te", "Te", "Tl", "Tl", "Tl", "Tl", "Tl", "Tl", "Tl", "Tl", "Tl", "Tl", "Tl", "Tl", "Tl", "Tl", "Tl", "Tl", "Tl", "Tl", "Tl", "Tl", "Tl", "Tl", "Tl", "Tl", "Tl"], "cartesian_positions_angstrom": [[-7.118, 11.016, -17.783], [3.165, 3.076, -17.47], [-6.073, 6.324, -17.728], [-3.154, 4.795, -17.472], [-0.046, 4.156, -17.45], [2.299, 6.1, -16.23], [-8.575, 8.369, -16.81], [-1.457, 7.662, -16.716], [-11.985, 9.397, -16.287], [-4.702, 9.065, -16.659], [-8.946, 11.07, -14.13], [-8.959, 6.694, -13.942], [0.085, 2.552, -13.952], [-4.482, 6.551, -14.189], [-0.036, 6.673, -13.872], [-11.2, 8.922, -12.832], [-6.683, 8.906, -12.858], [2.36, 4.486, -12.81], [-2.267, 8.937, -12.844], [-2.276, 4.484, -12.79], [-6.714, 11.121, -11.046], [-11.147, 11.166, -11.035], [-6.69, 6.702, -11.037], [-2.233, 2.24, -11.002], [-2.254, 6.735, -11.011], [-8.929, 11.163, -9.295], [-8.938, 6.701, -9.315], [0.017, 2.237, -9.302], [-4.477, 6.706, -9.286], [-0.007, 6.703, -9.295], [-8.936, 8.926, -7.844], [-4.467, 4.469, -7.837], [-4.469, 8.947, -7.842], [0.002, -0.0, -7.844], [-0.0, 4.466, -7.84], [-11.169, 8.936, -6.376], [-2.234, 8.936, -6.376], [-6.702, 8.936, -6.376], [2.234, 4.468, -6.376], [-2.234, 4.468, -6.376], [-6.702, 11.169, -4.653], [-2.234, 6.702, -4.653], [-6.702, 6.702, -4.653], [-11.169, 11.169, -4.653], [-2.234, 2.234, -4.653], [-8.936, 6.702, -2.929], [0.0, 6.702, -2.929], [-4.468, 6.702, -2.929], [-8.936, 11.169, -2.929], [0.0, 2.234, -2.929], [-8.936, 8.936, -1.464], [-4.468, 4.468, -1.464], [-4.468, 8.936, -1.464], [0.0, 0.0, -1.464], [0.0, 4.468, -1.464], [-11.169, 8.936, 0.0], [-2.234, 8.936, 0.0], [-6.702, 8.936, 0.0], [2.234, 4.468, 0.0], [-2.234, 4.468, 0.0], [-6.702, 11.169, 1.724], [-2.234, 6.702, 1.724], [-6.702, 6.702, 1.724], [-11.169, 11.169, 1.724], [-2.234, 2.234, 1.724], [-8.936, 6.702, 3.447], [0.0, 6.702, 3.447], [-4.468, 6.702, 3.447], [-8.936, 11.169, 3.447], [0.0, 2.234, 3.447], [-8.936, 8.936, 4.912], [-4.468, 4.468, 4.912], [-4.468, 8.936, 4.912], [0.0, 0.0, 4.912], [0.0, 4.468, 4.912], [-11.169, 8.936, 6.376], [-2.234, 8.936, 6.376], [-6.702, 8.936, 6.376], [2.234, 4.468, 6.376], [-2.234, 4.468, 6.376], [-6.693, 11.169, 8.098], [-2.228, 6.701, 8.096], [-6.688, 6.703, 8.103], [-11.168, 11.17, 8.099], [-2.24, 2.235, 8.101], [-4.451, 6.69, 9.826], [-8.927, 6.692, 9.82], [-0.004, 6.71, 9.828], [-8.93, 11.179, 9.814], [-0.003, 2.25, 9.816], [-4.412, 8.921, 11.287], [-4.474, 4.466, 11.31], [-8.925, 8.941, 11.268], [-0.018, 4.478, 11.291], [4.464, 4.484, 11.276], [-2.21, 8.962, 12.884], [-6.689, 8.858, 12.798], [-2.245, 4.452, 12.868], [-11.163, 8.974, 12.799], [2.236, 4.512, 12.831], [-4.358, 6.726, 14.106], [-9.137, 6.642, 13.984], [-0.072, 6.666, 14.09], [-8.898, 11.23, 14.011], [0.066, 2.31, 14.048], [-11.205, 9.572, 16.341], [2.813, 4.749, 16.3], [-7.452, 8.648, 16.137], [-0.872, 6.666, 17.448], [-4.05, 7.378, 17.59], [-6.541, 5.312, 16.616], [-2.765, 4.091, 16.599], [-5.285, 10.79, 17.507], [-8.557, 11.362, 17.648], [0.208, 3.312, 17.512], [-9.699, 8.901, 19.432], [-6.543, 8.128, 19.332], [-13.015, 9.617, 19.365], [1.54, 5.957, 19.275], [-2.259, 7.005, 20.402], [-10.949, 11.946, 20.364], [-7.162, 11.036, 20.696], [-1.142, 3.94, 20.453], [-4.68, 4.888, 19.66], [-3.774, 10.077, 20.417]]}}], "notes_on_the_results": {"notes": ["in cells 1, 2 and 3 the two interfaces together are rich in the semiconductor's anions, as the search could choose among a face's endings and add atoms; a real contact with fewer to draw on could have another barrier", "the search could add or remove atoms at the chemical potentials given, as if from a reservoir, and the interface energy includes what that gained; had the two crystals been their only source, with pure elements left over or the alloy's proportions shifted, the same cells would give 0.35 J/m², or less if those elements reacted in turn", "in cell 2 the thin contact has sheared, changed its structure or lost its order, as most atoms in its middle have left its crystal's sites, and the interface energy includes what that gained", "along (001) this ordered alloy is a stack of pure planes, and the search tried only three of each face's four endings, so which parent compound's layer meets the contact, and a surplus of up to a plane, may come from that limit or from only a slight preference"]}, "run_times": ["structure search with the learned potential PET-MAD, 3 runs (125 to 158 atoms): 720 to 917 s each on 16 vCPUs (AMD EPYC, Intel Xeon).", "r²SCAN relaxation in our DFT code, 2 runs (125 to 131 atoms): 220 to 275 s each on 16 vCPUs (AMD EPYC, Intel Xeon).", "r²SCAN single point in our DFT code (131 atoms): 225 s on 60 vCPUs (AMD EPYC).", "r²SCAN relaxation in our DFT code (158 atoms): 196 s on 60 vCPUs (AMD EPYC).", "r²SCAN single point in our DFT code (158 atoms): 160 s on 60 vCPUs (AMD EPYC).", "r²SCAN single point in our DFT code (125 atoms): 181 s on 16 vCPUs (AMD EPYC)."]}